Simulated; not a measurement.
{"formula": "V4SbS8", "space_group": "F-43m", "property": "Mössbauer parameters", "of": {"nucleus": "121Sb"}, "method": {"name": "r²SCAN", "program": "dft", "known_error": "In our tests its isomer shifts missed 16 measured ones by 0.5 mm/s on average, and its quadrupole couplings missed 83 measured ones of various elements, three of them Sb's, by 10% in the median."}, "notes": ["The parameters are for atoms at rest. Velocities are for the γ ray of 37.13 keV.", "The hyperfine field rests on the calculated magnetic order, leaves out its orbital and dipolar parts, and isn't given as a value. At Sb in Pd₂MnSb it was 15% too large (Phys. Rev. C 13, OSTI 7362589).", "The isomer shift is against InSb, from the density at the nucleus by a straight line that is fitted to the measured shifts of 16 sites. In our tests that line put InSb itself at +0.47 mm/s, and not at zero. How well it ranks similar crystals hasn't been tested.", "The values leave out spin–orbit coupling.", "The remaining notes are on the crystal's structure and ground state.", "Without a U, r²SCAN can turn an insulating sulfide or selenide with moments into a metal, as r²SCAN did GaV₄S₈ in our tests, though most such metals had no gap in HSE06 either.", "r²SCAN can give a metal moments that are too large, or that the real one lacks, and can choose the wrong order."], "values": {"sites": {"Sb": {"isomer_shift_mm_per_s": -4.51, "quadrupole_coupling_mm_per_s": 0, "contact_hyperfine_field_T": null}}}, "structure": {"cell": {"a": 10.093}, "sites": [["V", "16e", 0.3901, 0.3901, 0.3901], ["Sb", "4a", 0, 0, 0], ["S", "16e", 0.1435, 0.1435, 0.1435], ["S", "16e", 0.6221, 0.6221, 0.6221]], "relaxed_in": "r²SCAN", "starting_structure": "a calculated one from the Alexandria database"}, "ground_state": {"method": "r²SCAN", "program": "dft", "energy_above_hull_meV_per_atom": 67, "magnetic_order": "ferromagnetic"}, "notes_on_the_results": {"notes": ["At Sb the calculation gives a contact hyperfine field of −57.0 T, counted as positive along the crystal's net spin moment.", "By Löwdin's projections, Sb's valence shell holds 1.75 s and 2.40 p electrons. These counts move charge from anions to cations, so they compare only between sites with like neighbours, and to about 0.03 electron. In a few test crystals an s electron was worth about −19 mm/s of shift, and a p electron +1."]}, "run_times": {"this_property": ["r²SCAN single point with electric field gradients (13 atoms, 9×9×9 k-mesh, spin-polarised): 26 s on 16 vCPUs (AMD EPYC).", "r²SCAN single point with electric field gradients (13 atoms, 7×7×7 k-mesh, spin-polarised): 31 s on 4 vCPUs (AMD EPYC).", "r²SCAN single point (13 atoms, 7×7×7 k-mesh, spin-polarised): 34 s on 4 vCPUs (AMD EPYC).", "Together these used 11 vCPU-minutes."]}}